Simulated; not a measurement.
{"material": "amorphous Si₀.₇Hf₀.₃O₂ on monolayer WSe₂", "family": "amorphous insulators on monolayer channels", "design": {"channel": "WSe2", "host": "Si", "guest": "Hf", "share": 0.3, "nitrogen": 0}, "what": "one periodic stack of amorphous Si₀.₇Hf₀.₃O₂ and monolayer WSe₂, with two interfaces", "formula": "Hf13W12H8O90Se24Si30", "method": "A stack is periodic, with one perfect trigonal prismatic sheet of 12 formula units between the two faces of a film of the insulator. The film was melted and quenched alone by the learned potential PET-MAD, with every mass set to 25 u, and four hydrogens on each face, which extra anions balance (two H₂O in an oxide). Restraints kept it within 21 Å, the anions apart, and each hydrogen on an anion near its face. That potential, with D3's dispersion, laid the sheet on the film and set the stack's height. Then r²SCAN+rVV10 relaxed its atoms for up to about eight steps at Γ, and r²SCAN at one other k-point lined up the sheet and the film's middle by the potentials at their atoms. The insulator's edges are medians over 6 cells of the glass alone, which PET-MAD quenched and r²SCAN relaxed. They are from PBE0 with 1/ε∞ of exact exchange, in one snapshot of PET-MAD's zero-point and 300 K vibrations. The sheet is cut from the 2H crystal, as r²SCAN+rVV10 relaxes that. Its edges are the free sheet's in HSE06, each moved as spin–orbit coupling moves r²SCAN's. The code is our DFT code, but for the crystal, the spin–orbit shifts and the glass's ε∞, which are VASP's.", "check_against_measurements": {"summary": "This method failed its check, against 20 barriers for holes by photoemission on MoS₂ and WS₂ of one or more layers. A change of insulator was 1.31 eV off (root mean square), where 0.5 was allowed and predicting no change gives 1.28. The values were 1.0 eV off, and the worst, one each of TiO₂ and ZnO, 2.5 eV. Three changes of channel on silica were 0.95 eV off, against 0.57. Six conduction edges by internal photoemission were from 0.4 eV too low to 1.4 eV too high. These figures are from before hydrogen was tethered to the anions in the melt. The channel's gap, which the barrier for electrons subtracts, is unchecked, as are the density, the permittivity and the bonds.", "properties": {}}, "caveats": ["The barriers rest on the dipoles of the film's faces, which the potential and the assumed amount of hydrogen set, and the standard errors leave that out. The potential feels no long-range field, and nothing keeps a film unpolarised. So a stack's barriers are for the film's middle, between faces whose own can differ by 2 eV. An insulator that is grown on a sheet may meet it quite differently, and its screening of the sheet's gap isn't included.", "A stack has a gap if r²SCAN gives it over 0.3 eV at its one k-point. The others are averaged in, and the mean is unsound if they are the majority.", "By our own rule, a cell is partly crystallised if its cations' strongest Bragg peak is over half a perfect crystal's. Glassy ones have 0.15 to 0.4 of it, and some lie between.", "The hybrid's gaps of these glasses can miss those of real films by about 2 eV either way. Silica's is 9.9 eV against a measured 8.9 (Afanas'ev and Stesmans, 2000).", "The quick quench leaves defects in some films, such as molecules of water, or silicon with under four anions."], "against_photoemission": "This very pair wasn't compared. In the check's SiO₂ on multilayer WSe₂, the insulator's conduction edge over the channel's valence edge is 0.41 eV below one group's measured value. This design may miss by another amount.", "this_stack": {"electron_barrier_ev": 1.945, "hole_barrier_ev": 4.739, "r2scan_gap_at_one_k_point_ev": 2.309}, "mean_of_all_stacks": {"electron_barrier_ev": 1.979, "hole_barrier_ev": 4.705, "percent_with_a_gap": 100.0}, "partly_crystallised": false, "strongest_bragg_peak_of_the_cations": 0.156, "closest_pair_across_without_hydrogen": {"atoms": "Se–O", "angstrom": 3.07}, "hydrogens_on_no_anion": 0, "oxygens_with_two_or_more_hydrogens": 0, "silicons_with_under_four_anions": 0, "quench_ps": 14.1, "structure_from_learned_potential": {"lattice_angstrom": [[11.424, 0.0, 0.0], [-5.712, 9.894, 0.0], [0.0, 0.0, 28.016]], "sites_fractional": [["W", 0.1683, 0.6742, 0.0626], ["Se", 0.8339, 0.3395, 0.0033], ["Se", 0.8351, 0.3394, 0.1217], ["W", 0.3345, 0.0065, 0.0637], ["Se", 0.0016, 0.6736, 0.0032], ["Se", 0.0014, 0.6728, 0.122], ["W", 0.1689, 0.1737, 0.063], ["Se", 0.8351, 0.8394, 0.0035], ["Se", 0.8354, 0.8407, 0.1222], ["W", 0.3355, 0.5068, 0.0631], ["Se", 0.0023, 0.1728, 0.0032], ["Se", 0.0014, 0.1737, 0.1216], ["W", 0.5011, 0.8402, 0.0633], ["Se", 0.169, 0.5071, 0.0033], ["Se", 0.1681, 0.5068, 0.1211], ["W", 0.5005, 0.3397, 0.0635], ["Se", 0.1696, 0.0071, 0.004], ["Se", 0.1676, 0.0068, 0.1226], ["W", 0.6682, 0.6737, 0.0632], ["Se", 0.3352, 0.3405, 0.004], ["Se", 0.3343, 0.34, 0.1229], ["W", 0.8348, 0.0065, 0.0626], ["Se", 0.5015, 0.674, 0.0041], ["Se", 0.5018, 0.6736, 0.1226], ["W", 0.6674, 0.1728, 0.063], ["Se", 0.3355, 0.8411, 0.0037], ["Se", 0.334, 0.8393, 0.1227], ["W", 0.8354, 0.5066, 0.0628], ["Se", 0.5001, 0.1733, 0.0044], ["Se", 0.5016, 0.1733, 0.1229], ["W", 0.0022, 0.8402, 0.063], ["Se", 0.6675, 0.5061, 0.0042], ["Se", 0.6688, 0.5069, 0.1223], ["W", 0.0013, 0.3396, 0.0622], ["Se", 0.6674, 0.0062, 0.0036], ["Se", 0.6689, 0.0071, 0.1223], ["O", 0.3046, 0.9804, 0.7233], ["Si", 0.7431, 0.492, 0.799], ["O", 0.0044, 0.3932, 0.7357], ["O", 0.927, 0.29, 0.3091], ["Hf", 0.8608, 0.1439, 0.4879], ["O", 0.0228, 0.5711, 0.6325], ["Si", 0.7011, 0.6667, 0.6498], ["Si", 0.1625, 0.9123, 0.2749], ["O", 0.5226, 0.1241, 0.3173], ["O", 0.2679, 0.5909, 0.8404], ["O", 0.0411, 0.2575, 0.4681], ["O", 0.1996, 0.7339, 0.7579], ["O", 0.2258, 0.5581, 0.6883], ["O", 0.1176, 0.8272, 0.2259], ["Hf", 0.0249, 0.4866, 0.2917], ["Si", 0.5708, 0.0128, 0.306], ["Hf", 0.9737, 0.7351, 0.5001], ["O", 0.4974, 0.2038, 0.7888], ["Si", 0.9015, 0.0653, 0.7509], ["O", 0.7895, 0.5998, 0.628], ["O", 0.5213, 0.8576, 0.4434], ["O", 0.0897, 0.7451, 0.8587], ["O", 0.7845, 0.9705, 0.5419], ["O", 0.1287, 0.5272, 0.4482], ["Si", 0.3567, 0.5432, 0.8094], ["Si", 0.882, 0.5415, 0.6051], ["Hf", 0.9083, 0.8046, 0.7503], ["O", 0.3745, 0.192, 0.3678], ["O", 0.9738, 0.033, 0.6102], ["O", 0.9103, 0.8657, 0.3771], ["Si", 0.4819, 0.9082, 0.3967], ["O", 0.0949, 0.9689, 0.894], ["Si", 0.715, 0.3039, 0.4421], ["O", 0.6276, 0.3254, 0.4835], ["O", 0.3019, 0.4101, 0.5235], ["O", 0.0181, 0.5511, 0.3656], ["O", 0.7402, 0.1265, 0.6208], ["O", 0.7869, 0.6188, 0.375], ["O", 0.7538, 0.7191, 0.7025], ["O", 0.9426, 0.606, 0.2883], ["Si", 0.8677, 0.1447, 0.2833], ["Si", 0.1215, 0.8993, 0.8475], ["O", 0.4363, 0.88, 0.2839], ["O", 0.4485, 0.8689, 0.822], ["O", 0.8804, 0.8325, 0.5391], ["O", 0.1199, 0.1116, 0.3587], ["Si", 0.1808, 0.6307, 0.6441], ["Si", 0.2387, 0.0507, 0.4949], ["O", 0.2382, 0.7812, 0.664], ["Hf", 0.1137, 0.1377, 0.6568], ["O", 0.8156, 0.1126, 0.7165], ["Si", 0.2444, 0.178, 0.3969], ["O", 0.6215, 0.7445, 0.497], ["O", 0.2646, 0.3073, 0.6067], ["O", 0.5592, 0.1501, 0.8939], ["O", 0.0254, 0.6934, 0.4335], ["O", 0.4747, 0.0655, 0.6518], ["O", 0.0256, 0.8968, 0.3018], ["Si", 0.014, 0.5445, 0.4246], ["O", 0.5517, 0.8915, 0.7127], ["O", 0.9493, 0.1779, 0.792], ["O", 0.8899, 0.0348, 0.3139], ["O", 0.6651, 0.0784, 0.7996], ["O", 0.0089, 0.0473, 0.7175], ["O", 0.5704, 0.6045, 0.9022], ["O", 0.4446, 0.2429, 0.7009], ["O", 0.0217, 0.4401, 0.2239], ["O", 0.2877, 0.9607, 0.8382], ["O", 0.268, 0.5988, 0.6051], ["O", 0.863, 0.2549, 0.5432], ["Si", 0.7822, 0.8547, 0.4968], ["Si", 0.8467, 0.9154, 0.583], ["O", 0.2232, 0.6223, 0.2951], ["O", 0.4898, 0.671, 0.7865], ["O", 0.6499, 0.4753, 0.8447], ["Hf", 0.4951, 0.0678, 0.8307], ["O", 0.3969, 0.0984, 0.5006], ["Si", 0.5213, 0.4639, 0.8725], ["Si", 0.1923, 0.8224, 0.7141], ["Si", 0.4966, 0.1614, 0.3719], ["O", 0.862, 0.4386, 0.4416], ["Si", 0.366, 0.0887, 0.6793], ["O", 0.6363, 0.7302, 0.4031], ["O", 0.3995, 0.4489, 0.8389], ["Hf", 0.5939, 0.869, 0.777], ["O", 0.8072, 0.3941, 0.8063], ["O", 0.7335, 0.1753, 0.4499], ["O", 0.4464, 0.0273, 0.4051], ["O", 0.6717, 0.2345, 0.7213], ["Si", 0.5631, 0.2828, 0.74], ["O", 0.8373, 0.9706, 0.457], ["Si", 0.306, 0.772, 0.3158], ["O", 0.7896, 0.3795, 0.6063], ["O", 0.1975, 0.8326, 0.3176], ["O", 0.5322, 0.5723, 0.6457], ["O", 0.0475, 0.9152, 0.8016], ["Si", 0.7524, 0.2359, 0.5815], ["Si", 0.537, 0.7234, 0.4478], ["Si", 0.1528, 0.4254, 0.7248], ["O", 0.3982, 0.5902, 0.445], ["O", 0.2733, 0.3218, 0.4137], ["O", 0.1457, 0.895, 0.5101], ["O", 0.1781, 0.3293, 0.6857], ["Hf", 0.3348, 0.4902, 0.6392], ["O", 0.4634, 0.3339, 0.9077], ["O", 0.256, 0.4483, 0.7668], ["Si", 0.7787, 0.7371, 0.4039], ["Si", 0.9854, 0.9882, 0.3384], ["Si", 0.3102, 0.2935, 0.5515], ["O", 0.9411, 0.1623, 0.2321], ["O", 0.7041, 0.0738, 0.2738], ["O", 0.8503, 0.6471, 0.7905], ["O", 0.9285, 0.6049, 0.5515], ["O", 0.2063, 0.1434, 0.531], ["O", 0.239, 0.074, 0.6493], ["O", 0.7373, 0.8008, 0.617], ["O", 0.797, 0.9123, 0.7716], ["O", 0.6477, 0.4417, 0.7507], ["Hf", 0.9703, 0.6977, 0.3489], ["Si", 0.5239, 0.2296, 0.5246], ["Hf", 0.2251, 0.4212, 0.4605], ["O", 0.6024, 0.1795, 0.5586], ["O", 0.0434, 0.8004, 0.7075], ["O", 0.6345, 0.2862, 0.392], ["O", 0.4613, 0.3117, 0.5526], ["Hf", 0.6362, 0.0692, 0.6793], ["O", 0.2795, 0.0626, 0.2642], ["O", 0.3523, 0.7804, 0.3706], ["Hf", 0.8335, 0.2592, 0.7705], ["O", 0.6032, 0.9672, 0.3569], ["O", 0.824, 0.744, 0.4602], ["O", 0.2053, 0.0696, 0.4402], ["Hf", 0.2432, 0.7454, 0.825], ["H", 0.0401, 0.7377, 0.23], ["H", 0.3606, 0.1036, 0.2837], ["H", 0.9776, 0.2535, 0.2197], ["H", 0.0758, 0.4903, 0.1969], ["H", 0.0678, 0.0334, 0.8855], ["H", 0.6519, 0.2005, 0.9039], ["H", 0.497, 0.2715, 0.9033], ["H", 0.6603, 0.6453, 0.915]]}, "structure_after_r2scan": {"lattice_angstrom": [[11.424, 0.0, 0.0], [-5.712, 9.894, 0.0], [0.0, 0.0, 28.016]], "sites_fractional": [["W", 0.1893, 0.7478, 0.0615], ["Se", 0.8552, 0.4127, 0.0017], ["Se", 0.8562, 0.4144, 0.1214], ["W", 0.3556, 0.0798, 0.0623], ["Se", 0.0229, 0.7475, 0.0015], ["Se", 0.0215, 0.7462, 0.1205], ["W", 0.1904, 0.2476, 0.062], ["Se", 0.8562, 0.914, 0.0019], ["Se", 0.8565, 0.9141, 0.1216], ["W", 0.3565, 0.5801, 0.0619], ["Se", 0.0233, 0.247, 0.0022], ["Se", 0.0229, 0.2476, 0.1208], ["W", 0.5218, 0.9135, 0.0621], ["Se", 0.1899, 0.5806, 0.002], ["Se", 0.1893, 0.5809, 0.1208], ["W", 0.5216, 0.4135, 0.0623], ["Se", 0.1904, 0.0814, 0.0023], ["Se", 0.1885, 0.0799, 0.1217], ["W", 0.6897, 0.7483, 0.0618], ["Se", 0.3561, 0.4138, 0.0022], ["Se", 0.3557, 0.4138, 0.122], ["W", 0.8562, 0.08, 0.0618], ["Se", 0.5223, 0.7474, 0.0023], ["Se", 0.5229, 0.7473, 0.1216], ["W", 0.6898, 0.2474, 0.0623], ["Se", 0.356, 0.9144, 0.002], ["Se", 0.3552, 0.913, 0.1218], ["W", 0.8565, 0.5799, 0.0613], ["Se", 0.5227, 0.2469, 0.0035], ["Se", 0.5225, 0.2469, 0.122], ["W", 0.0225, 0.914, 0.0615], ["Se", 0.689, 0.58, 0.0029], ["Se", 0.6902, 0.581, 0.1212], ["W", 0.0219, 0.4138, 0.0614], ["Se", 0.6891, 0.0803, 0.0026], ["Se", 0.6896, 0.08, 0.1217], ["O", 0.3008, 0.9619, 0.7236], ["Si", 0.7399, 0.4754, 0.8016], ["O", 0.9999, 0.3767, 0.7359], ["O", 0.9154, 0.2699, 0.3079], ["Hf", 0.855, 0.125, 0.4882], ["O", 0.0184, 0.5542, 0.6312], ["Si", 0.698, 0.6498, 0.6506], ["Si", 0.1562, 0.8967, 0.2759], ["O", 0.5125, 0.1032, 0.3175], ["O", 0.2676, 0.5707, 0.8384], ["O", 0.0369, 0.2363, 0.4705], ["O", 0.1994, 0.7148, 0.7572], ["O", 0.2188, 0.5407, 0.6867], ["O", 0.1198, 0.8174, 0.226], ["Hf", 0.015, 0.4661, 0.2903], ["Si", 0.5608, 0.9919, 0.3058], ["Hf", 0.9665, 0.716, 0.4997], ["O", 0.4971, 0.1828, 0.7914], ["Si", 0.9027, 0.0505, 0.7511], ["O", 0.7847, 0.5822, 0.6279], ["O", 0.5133, 0.8388, 0.4438], ["O", 0.088, 0.724, 0.8577], ["O", 0.779, 0.9523, 0.5423], ["O", 0.1188, 0.5048, 0.447], ["Si", 0.3572, 0.525, 0.807], ["Si", 0.8761, 0.5233, 0.6047], ["Hf", 0.9067, 0.7873, 0.7519], ["O", 0.3681, 0.1752, 0.3695], ["O", 0.9717, 0.0151, 0.6098], ["O", 0.8984, 0.8455, 0.3764], ["Si", 0.4727, 0.8881, 0.3968], ["O", 0.0991, 0.9445, 0.8965], ["Si", 0.7087, 0.2839, 0.4413], ["O", 0.6214, 0.3039, 0.4832], ["O", 0.2971, 0.3895, 0.5224], ["O", 0.0105, 0.5332, 0.3648], ["O", 0.7373, 0.1099, 0.6217], ["O", 0.7784, 0.5982, 0.3751], ["O", 0.752, 0.7023, 0.703], ["O", 0.9304, 0.5837, 0.2877], ["Si", 0.8577, 0.1246, 0.2821], ["Si", 0.1215, 0.8793, 0.8481], ["O", 0.4254, 0.8594, 0.2842], ["O", 0.4483, 0.85, 0.8222], ["O", 0.8748, 0.8145, 0.5389], ["O", 0.1107, 0.0883, 0.3592], ["Si", 0.1768, 0.6149, 0.6427], ["Si", 0.2325, 0.0318, 0.4955], ["O", 0.234, 0.7648, 0.6631], ["Hf", 0.1118, 0.122, 0.6563], ["O", 0.8151, 0.0973, 0.7174], ["Si", 0.2355, 0.1592, 0.397], ["O", 0.6148, 0.7263, 0.4977], ["O", 0.2627, 0.2919, 0.6067], ["O", 0.5548, 0.1291, 0.896], ["O", 0.0182, 0.6744, 0.4337], ["O", 0.4749, 0.0524, 0.6535], ["O", 0.016, 0.8772, 0.3014], ["Si", 0.0062, 0.526, 0.4236], ["O", 0.5505, 0.8779, 0.7141], ["O", 0.9508, 0.1629, 0.7922], ["O", 0.8812, 0.0166, 0.3138], ["O", 0.6656, 0.0604, 0.8011], ["O", 0.0093, 0.0329, 0.717], ["O", 0.5455, 0.5783, 0.9006], ["O", 0.4425, 0.2257, 0.7038], ["O", 0.0221, 0.4249, 0.2233], ["O", 0.2866, 0.9391, 0.8375], ["O", 0.2659, 0.583, 0.6042], ["O", 0.8561, 0.2357, 0.5432], ["Si", 0.7757, 0.836, 0.4971], ["Si", 0.8427, 0.898, 0.5832], ["O", 0.2125, 0.602, 0.2955], ["O", 0.492, 0.6548, 0.7857], ["O", 0.6485, 0.4597, 0.8476], ["Hf", 0.4945, 0.0466, 0.8335], ["O", 0.3905, 0.0783, 0.5006], ["Si", 0.5113, 0.441, 0.8715], ["Si", 0.1893, 0.8039, 0.7141], ["Si", 0.4881, 0.1413, 0.372], ["O", 0.8539, 0.4205, 0.4404], ["Si", 0.3645, 0.0733, 0.6809], ["O", 0.6277, 0.7101, 0.4038], ["O", 0.3974, 0.425, 0.8336], ["Hf", 0.5949, 0.8529, 0.7777], ["O", 0.8064, 0.379, 0.8074], ["O", 0.7299, 0.1567, 0.449], ["O", 0.438, 0.0077, 0.4055], ["O", 0.6706, 0.2186, 0.7234], ["Si", 0.5608, 0.2648, 0.743], ["O", 0.8303, 0.9514, 0.4572], ["Si", 0.2956, 0.7514, 0.3161], ["O", 0.7832, 0.3615, 0.6058], ["O", 0.1872, 0.8126, 0.3183], ["O", 0.5284, 0.5555, 0.646], ["O", 0.047, 0.8977, 0.8026], ["Si", 0.7462, 0.2168, 0.582], ["Si", 0.5299, 0.7051, 0.4486], ["Si", 0.1474, 0.409, 0.7238], ["O", 0.3908, 0.5721, 0.4463], ["O", 0.2608, 0.3037, 0.4118], ["O", 0.1384, 0.8754, 0.5097], ["O", 0.1715, 0.3124, 0.6842], ["Hf", 0.3309, 0.4748, 0.6393], ["O", 0.4475, 0.3069, 0.9047], ["O", 0.2584, 0.4357, 0.763], ["Si", 0.77, 0.7164, 0.4037], ["Si", 0.9754, 0.9681, 0.3379], ["Si", 0.3065, 0.2753, 0.5516], ["O", 0.931, 0.1379, 0.2314], ["O", 0.6936, 0.0527, 0.2735], ["O", 0.8468, 0.6304, 0.7917], ["O", 0.9216, 0.586, 0.5508], ["O", 0.2015, 0.1237, 0.5326], ["O", 0.2385, 0.0602, 0.6502], ["O", 0.7339, 0.7835, 0.6172], ["O", 0.7987, 0.8974, 0.7716], ["O", 0.6424, 0.4236, 0.7538], ["Hf", 0.9606, 0.6772, 0.3472], ["Si", 0.5184, 0.2089, 0.5246], ["Hf", 0.2177, 0.402, 0.4602], ["O", 0.5961, 0.1584, 0.5588], ["O", 0.0401, 0.7818, 0.7084], ["O", 0.6277, 0.2654, 0.3914], ["O", 0.4571, 0.2928, 0.5523], ["Hf", 0.6356, 0.0551, 0.681], ["O", 0.2705, 0.0496, 0.2687], ["O", 0.3426, 0.7603, 0.371], ["Hf", 0.8309, 0.2421, 0.773], ["O", 0.5934, 0.9469, 0.3569], ["O", 0.8168, 0.7251, 0.4601], ["O", 0.1979, 0.0543, 0.4414], ["Hf", 0.2425, 0.7258, 0.8246], ["H", 0.0379, 0.7305, 0.2252], ["H", 0.3583, 0.086, 0.2837], ["H", 0.9688, 0.2265, 0.2168], ["H", 0.0768, 0.4758, 0.1965], ["H", 0.0945, 0.0256, 0.8924], ["H", 0.6141, 0.132, 0.9209], ["H", 0.492, 0.2532, 0.9044], ["H", 0.621, 0.6125, 0.9222]]}, "definitions": "The barrier for holes is the channel's valence edge less the insulator's, and that for electrons is the insulator's conduction edge less the channel's. By our own rule, the glass's valence edge passes over one filled level for every 20 anions, which in oxides usually puts it 0.2 to 0.7 eV under the highest, and with nitrogen can put it further. Its conduction edge passes over up to as many empty levels that are spread over fewer than ten atoms.", "run_times": ["r²SCAN and HSE06 on the channel in our DFT code, 2 runs (3 to 12 atoms): 24 to 45 s each on 16 vCPUs (AMD EPYC, Intel Xeon).", "melt, quench and vibrations of the glass with PET-MAD, 6 runs (111 atoms): 2,100 to 2,562 s each on 4 vCPUs (AMD EPYC).", "r²SCAN relaxation of the glass in our DFT code, 6 runs (111 atoms): 136 to 384 s each on 16 vCPUs (AMD EPYC, Intel Xeon).", "levels of the glass in our DFT code, once with HSE06 and twice with dielectric-dependent PBE0, 6 runs (111 atoms): 381 to 595 s each on 16 vCPUs (AMD EPYC, Intel Xeon).", "melt and quench of the film with PET-MAD, 16 runs (141 atoms): 845 to 2,476 s each on 4 vCPUs (AMD EPYC, Intel Xeon).", "relaxation of the sheet on the film with PET-MAD and D3, 16 runs (177 atoms): 141 to 790 s each on 4 vCPUs (AMD EPYC, Intel Xeon).", "r²SCAN+rVV10 relaxation of the stack in our DFT code, 16 runs (177 atoms): 93 to 211 s each on 16 vCPUs (AMD EPYC)."]}